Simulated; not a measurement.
{"formula": "SnGeO4", "space_group": "Cmmm", "property": "spin–orbit splittings at the band edges", "method": {"name": "r²SCAN with spin–orbit coupling", "program": "dft", "known_error": "In our tests on 11 semiconductors with no atom heavier than tellurium, r²SCAN's split-off energies were typically 5% under the measured ones (in Carrier and Wei, arXiv:cond-mat/0403409), while its gaps are usually too narrow, and its spin splittings have had only one test against measurement (Sakano et al., arXiv:1205.3005)."}, "notes": ["The bands, and so the gap, were made self-consistent with spin–orbit coupling, with no atom moved.", "The crystal has an inversion, which with time reversal keeps every level twofold, so no band's spins are split.", "The remaining notes are on the crystal's structure and ground state.", "The gap of an oxide of Zn, Cd, In or tetravalent Sn in r²SCAN is often half the real one."], "values": {"r²SCAN_gap_without_the_coupling_eV": 1.83, "r²SCAN_gap_with_the_coupling_eV": 1.84, "valence_top_at": "Γ", "conduction_bottom_at": "Γ", "valence_spin_splitting_meV": 0, "valence_spin_splitting_coefficient_α_eV_Å": 0, "conduction_spin_splitting_meV": 0, "conduction_spin_splitting_coefficient_α_eV_Å": 0}, "structure": {"cell": {"a": 6.428, "b": 6.544, "c": 3.043}, "sites": [["Sn", "2a", 0, 0, 0], ["Ge", "2c", 0.5, 0, 0.5], ["O", "4h", 0.2084, 0, 0.5], ["O", "4i", 0, 0.3166, 0]], "relaxed_in": "r²SCAN", "starting_structure": "a calculated one from the Open Quantum Materials Database"}, "ground_state": {"method": "r²SCAN", "program": "dft", "energy_above_hull_meV_per_atom": 51, "magnetic_order": "none"}, "notes_on_the_results": {"notes": ["Without the coupling, neither edge is a threefold level that lies clear of the other bands, so no split-off energy is given.", "The remaining notes are on the crystal's structure and ground state.", "The crystal's relaxation began in space group P2/m with 6 atoms in the primitive cell, and ended within 0.03 Å of the higher symmetry of space group Cmmm."]}, "run_times": {"this_property": ["r²SCAN+SOC single point with band energies (6 atoms, 128 k-points, with a search for the band edges over many further k-points): 5 s on 16 vCPUs (AMD EPYC)."]}}